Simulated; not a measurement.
{"formula": "InP", "space_group": "F-43m", "property": "the elastic constants, and the bulk, shear and Young's moduli, in HSE06", "method": {"name": "small strains in HSE06, starting from the crystal as relaxed in HSE06", "program": "dft", "run_in": "HSE06", "as_run": ["The DFT code strained the relaxed crystal in HSE06. Its stresses are corrected for a coarse k-mesh by runs of r²SCAN."], "in_general": "The crystal is relaxed in HSE06, with D3 dispersion if its ground state is in HSE06+D3 or has layers, chains or molecules, and strained slightly along each independent direction, in its magnetic order. Each cell's atoms are relaxed on a coarse k-mesh, and r²SCAN's change of stress on a fine one corrects for that, except in magnetic, correlated or nearly gapless insulators. The moduli are Hill's means at 0 K. The DFT code relaxes the crystal and each strained cell's atoms, and gives the stresses. Our own scripts combine them and fit the constants."}, "notes": ["The DFT code strained the relaxed crystal in HSE06. Its stresses are corrected for a coarse k-mesh by runs of r²SCAN."], "values": {"bulk_modulus_in_HSE06_in_GPa": 69, "shear_modulus_in_HSE06_in_GPa": 36, "Young's_modulus_in_HSE06_in_GPa": 92}, "structure": {"cell": {"a": 5.901}, "sites": [["In", "4a", 0, 0, 0], ["P", "4c", 0.25, 0.25, 0.25]], "relaxed_in": "HSE06", "starting_structure": "a measured one from the Crystallography Open Database"}, "notes_on_the_results": {"notes": ["Elastic constants in GPa (atoms relaxed under strains of about 1%): C₁₁ = 101, C₁₂ = 53.8, C₄₄ = 47.4.", "A polycrystal, by Hill's mean: bulk modulus 69.4 GPa, shear modulus 35.8 GPa, Young's modulus 91.6 GPa, Poisson's ratio 0.28.", "Held at the hybrid's lattice and not its own, and with its atoms relaxed, r²SCAN gives a bulk modulus of 69.3 GPa and a shear modulus of 34.4 GPa."]}, "run_times": {"this_calculation": ["r²SCAN relaxation in a fixed cell for the elastic constants, 3 runs (2 atoms, 7×7×7 k-mesh): from 2 s (1 step) to 6 s (3 steps) on 4 vCPUs (Intel Xeon), summing to 14 s.", "HSE06 relaxation in a fixed cell for the elastic constants, 2 runs (2 atoms, 5×5×5 k-mesh, 2 steps): 10 to 31 s each on 16 vCPUs (Intel Xeon).", "r²SCAN single point for the elastic constants, 4 runs (2 atoms): from 1 s (5×5×5 k-mesh) to 2 s (7×7×7 k-mesh) on 4 vCPUs (Intel Xeon), summing to 6 s.", "Together these used 12 vCPU-minutes."]}}